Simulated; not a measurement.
{"formula": "NaInGe", "space_group": "F-43m", "property": "orbital make-up of the electronic states", "method": {"name": "r²SCAN, with Löwdin's projections of the states", "program": "our DFT code", "known_error": "In our tests on 61 crystals, our DFT code and VASP agreed within 0.05 eV on a centre and 1 point on a share nine times in ten, but another choice of orbitals often changes a share by 10 to 60% of itself, and typically moves a centre by 0.1 eV, or by 0.3 for an early metal's d and 0.7 for a metal's p."}, "notes": ["Our DFT code projects the states on free atoms' orbitals, made orthogonal by Löwdin's method, and our own script averages over energy, so counts and shares are approximate.", "A shell's centre is the mean energy of the middle 80% of its filled states, over all its element's atoms, and its marks are the means around their 10% and 90% points. Its count includes its share of the bonds, so a formally empty shell has one too.", "Energies are from the Fermi level, and states are counted down to −17 eV. A shell may have gaps between its marks, so its centre is a mean and needn't be a level. Weight in a distant band can pull a mark far out, and the centre too.", "Densities of states are of both spins, and are converged to about 5%, except beside narrow peaks and in dips. Those at the Fermi level are averaged over about 0.1 eV, so beside a steep edge they take in its tail.", "The rest of the states lies in shells that aren't named, such as most elements' outer s, or in no orbital, as between the atoms. Most metals' empty p shells aren't projected on, so their neighbours' counts and shares take in part of that weight.", "These states are calculated without spin–orbit coupling, which would split In 5p."], "caution": "The crystal's structure or ground state is in some doubt; see the notes after the results.", "values": {"filled_shells": {"In 5s": {"electrons_per_atom": 1.2, "centre_eV": -5.82, "lower_mark_eV": -9.3, "upper_mark_eV": -3.3}, "In 5p": {"electrons_per_atom": 1.9, "centre_eV": -3.23, "lower_mark_eV": -8.9, "upper_mark_eV": -1.1}, "Ge 4s": {"electrons_per_atom": 1.4, "centre_eV": -8.55, "lower_mark_eV": -9.8, "upper_mark_eV": -4.4}, "Ge 4p": {"electrons_per_atom": 3.2, "centre_eV": -2.52, "lower_mark_eV": -5.6, "upper_mark_eV": -0.9}}, "states_at_the_fermi_level_per_eV_per_atom": 0.011, "mean_states_per_eV_per_atom_in_ranges_from_the_fermi_level": {"−1.5 to 0 eV": 0.29, "−0.3 to 0 eV": 0.052, "0 to 0.3 eV": 0.008, "0 to 1.5 eV": 0.26}, "shares_at_the_fermi_level_percent": {"Ge 4p": 82, "In 5p": 14, "In 5s": 1, "Ge 4s": 1, "the rest": 2}, "states_at_the_fermi_level_per_eV_per_atom_of_its_element": {"In 5s": 0.0, "In 5p": 0.005, "Ge 4s": 0.0, "Ge 4p": 0.027}}, "structure": {"cell": {"a": 6.602}, "sites": [["Na", "4a", 0, 0, 0], ["In", "4b", 0.5, 0.5, 0.5], ["Ge", "4c", 0.25, 0.25, 0.25]], "relaxed_in": "r²SCAN", "starting_structure": "a calculated one from the Open Quantum Materials Database"}, "ground_state": {"method": "r²SCAN", "program": "our DFT code", "energy_above_hull_meV_per_atom": 14, "magnetic_order": "none"}, "notes_on_the_results": {"notes": ["Within 1.5 eV of the Fermi level the density of states, per eV and atom and averaged over about 0.1 eV, is highest (0.80) at the upper end of that range. Within 1.5 eV of the Fermi level it is lowest (0.004) at +0.10 eV.", "The remaining notes are on the crystal's structure and ground state.", "The crystal lies 14 meV per atom above another structure of this formula, one from Alexandria in space group P6_3mc.", "The ground state's bands, in r²SCAN, touch or overlap only slightly, and that functional can close a real gap."]}, "run_times": {"this_property": ["Our DFT code, r²SCAN single point with density of states (3 atoms, 9×9×9 k-mesh, 17×17×17 k-mesh for the density of states): 13 s on 4 vCPUs (Intel Xeon)."]}}